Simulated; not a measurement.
{"formula": "RbTl2MnCl5", "space_group": "I4/mcm", "property": "effective masses", "method": {"name": "r²SCAN+U+rVV10 without spin–orbit coupling or phonons, as the bare bands' conductivity masses, averaged over each edge's carriers at 300 K", "program": "The DFT code and BoltzTraP2 26.3.1", "known_error": "We have no test on magnets, whose masses depend strongly on the functional and the U."}, "notes": ["A carrier's mass is the harmonic mean over directions.", "The distance to the next band is the least at one k-point, among the states within 0.1 eV of the edge.", "Spin–orbit coupling on its heavy atoms can change the masses markedly.", "Spin–orbit coupling splits a degenerate valence top, and can make the holes' density-of-states mass lighter.", "The moments are held in their order, which a real crystal may have lost at 300 K. Another order, even of nearly the same energy, can halve or double a heavy mass.", "These masses can depend strongly on the U, and with the same U two codes differed by a quarter in one of our tests. Real carriers in such a crystal may hop as small polarons, which are left out.", "Coordinates of k are in the reciprocal axes of the conventional cell.", "The remaining notes are on the crystal's structure and ground state.", "In our tests on five chlorides and bromides, the gap in r²SCAN with a U was up to 1.5 eV too narrow.", "With spin–orbit coupling a gap in r²SCAN+U+rVV10 is usually too narrow, so it needn't be nearer the real one than the gap without.", "r²SCAN+U+rVV10 can choose the wrong magnetic order, or give one to a crystal that really has none."], "values": {"electron_mass_mₑ": 0.85, "electron_masses_by_direction_mₑ": {"in the ab plane": 0.62, "along c": 3.4}, "electron_density_of_states_mass_mₑ": 0.99, "effective_density_of_conduction_states_at_300_K_per_cm3": 2.5e+19, "conduction_bottom_at": "zone-boundary point k = (0, 0, 1)", "distance_to_the_next_conduction_band_of_its_spin_eV": 0.35, "hole_mass_mₑ": 1.0, "hole_masses_by_direction_mₑ": {"in the ab plane": 0.67, "along c": "over 50"}, "hole_density_of_states_mass_mₑ": 3.5, "effective_density_of_valence_states_at_300_K_per_cm3": 1.6e+20, "valence_top_at": "zone-boundary point k = (0, 0, 1)", "distance_to_the_next_valence_band_of_its_spin_eV": 0.0}, "structure": {"cell": {"a": 8.273, "c": 14.864}, "sites": [["Rb", "4a", 0, 0, 0.25], ["Tl", "8h", 0.1558, 0.6558, 0], ["Mn", "4b", 0, 0.5, 0.25], ["Cl", "4c", 0, 0, 0], ["Cl", "16l", 0.1587, 0.6587, 0.3477]], "relaxed_in": "r²SCAN+U+rVV10 (U = 1.7 eV on Mn)", "starting_structure": "a calculated one from the Alexandria database"}, "ground_state": {"method": "r²SCAN+U+rVV10", "program": "dft", "energy_above_hull_meV_per_atom": 19, "magnetic_order": "antiferromagnetic"}, "notes_on_the_results": {"notes": ["Two bands of one spin meet at the valence top, to within 5 meV."]}, "run_times": {"this_property": ["r²SCAN+U+rVV10 single point with band energies, 6 runs (18 atoms, 75 k-points, spin-polarised): from 29 s (bands at 18 k-points) to 2.5 min (bands at 320 k-points) on 16 vCPUs (Intel Xeon), summing to 10 min.", "BoltzTraP2, band interpolation and Boltzmann transport (18 atoms, 10 bands, 560 irreducible k-points): 9 s on 4 vCPUs (Intel Xeon).", "Together these used 2.7 vCPU-hours."]}}